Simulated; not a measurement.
{"molecule": "ZrCl3(NEt2)", "what": "How trichloro(diethylamido)zirconium ionises, takes up an electron and breaks into ions, in the gas", "formula": "C4H10Cl3NZr", "ligands": {"NEt2": "diethylamido"}, "about": "Each species is calculated as one molecule in vacuum, in its lowest form found. Molecules are chosen to fill series, and some have never been made.", "series": ["The ions of MCl3(NEt2), in the gas", "The ions of ZrCl3X, in the gas", "The ions of ZrClₙ(NEt2), in the gas", "The ions of ZrCl₄₋ₙ(NEt2)ₙ, in the gas", "Ions by the loss of Cl from MCl3(NEt2), in the gas", "Ions by the loss of Cl from ZrCl3X, in the gas", "Ions by the loss of NEt2 from MCl3(NEt2), in the gas", "Ions by the loss of X from ZrCl3X, in the gas", "Ions by the loss of NEt2 from ZrClₙ(NEt2), in the gas"], "method": {"program": "PySCF 2.15.1, with density fitting. Our own code converges most of its orbitals, by direct minimisation, moves the atoms, and does some of its sums in a faster order.", "structures": "Relaxed in ωB97X-D3(BJ) and def2-TZVP (def2-SVP on C and H past 12 atoms), with core potentials beyond Kr, and with diffuse s and p functions for an anion. Differences of its forces gave the harmonic vibrations. Hirshfeld's charges and spins rest on spherical, spin-restricted Hartree–Fock atoms in their ground configurations, with fractional fillings.", "search": "A neutral's shapes, conformers and spins were searched with the learned potential OrbMol-v2, and then with DFT. Each ion was relaxed in its likely spins, first in def2-SVP, from the neutral's structure, from forms that the potential proposed and, with up to 8 atoms, from stretched and bent ones. It's the lowest form that any start reached, even if its bonds changed. Other isomers weren't searched for, and may lie lower.", "energies": "Differences of single points on those structures, with all electrons and scalar relativity (X2C), in x2c-TZVPPall with diffuse s, p and d functions (on H, x2c-TZVPall with a diffuse s). Each electronic state is the lowest found in ωB97X-D3(BJ), and the other methods start from it. Open shells are unrestricted, and so is a singlet where that was found to lower it. The main method is ωB97M-V, whose VV10 term is added after convergence, and B2GP-PLYP is a double hybrid. Each species has the spin that is lowest in ωB97M-V, unless all three other functionals put another lower. PBE0, and r²SCAN more so, tend to spread a hole or an extra electron too widely, which makes such ions too stable. An anion counts only if it holds its electron, in ωB97M-V and at its own structure, since the energy of one that doesn't depends on the basis.", "shared_terms": "Every method's value includes the same spin–orbit shift, from two-component X2C with Boettger's screening, in a split-valence basis, with 30% exact and 70% non-collinear Slater exchange, whose spin part is scaled where a transition metal's spin would otherwise change. In tests that scaling itself lowered a state by up to 0.14 eV (2% of an ionisation energy), and which states had it isn't recorded. The shift can also miss much of a degenerate level's lowering, which matters most in small radicals of heavy metals. Adiabatic values and thresholds are for 0 K, with the same unscaled zero-point energies. Vertical ones have none. An affinity is positive where the anion lies below the neutral.", "neutrals_whose_search_was_refined_in_PBE0-D3(BJ)_in_dft": ["ZrCl3(NEt2)", "ZrCl2(NEt2)", "ZrCl3", "NEt2"]}, "checks_against_measurements": ["On 24 measured vertical ionisation energies of transition metals' compounds (d⁰ and d¹⁰ halides and oxides, metallocenes and two carbonyls), ωB97M-V is off by a mean of 0.22 eV (2.3%), which passes the limit of 5% that was set beforehand, as do its trends. It had no case like this one, so this counts as unchecked.", "On 23 measured adiabatic ionisation energies of transition metals' compounds (small oxides, carbonyls, Cp compounds and three monofluorides), ωB97M-V is off by a mean of 0.22 eV (2.9%), which passes the limit of 5% that was set beforehand, as do its trends. It had no case like this one, so this counts as unchecked.", "On 36 measured adiabatic electron affinities of transition metals' compounds (mostly oxides and carbonyls, with only two halides), ωB97M-V is off by a mean of 0.20 eV (9.8%), which passes the limit of 12% that was set beforehand, as do its trends. It had no case like this one, so this counts as unchecked.", "On 14 measured vertical detachment energies (two thirds of them of metal halides' closed-shell anions), ωB97M-V is off by a mean of 0.13 eV (2.7%), but that is too few to judge. It gave no value for 1 more. Its mean signed error is -2.0%, and its largest is 0.22 eV. Its differences between related molecules are 17% off, and 5 of the 5 that are clearly not zero have the right sign. The other methods' mean errors are PBE0-D3(BJ) 11.1% on 14, r²SCAN-D4 15.0% on 14, B2GP-PLYP-D3(BJ) 5.4% on 14, CCSD(T) 1.2% on 14.", "On 16 measured thresholds of dissociative ionisation (of halomethanes, three hydrides and three carbonyls), ωB97M-V is off by a mean of 0.25 eV (2.1%), which passes the limit of 3% that was set beforehand, as do its trends. It had no case like this one, so this counts as unchecked.", "Vertical affinities and the other thresholds have no check of their own."], "check_of_the_search": "120 of these molecules, of up to 25 atoms, were drawn at random and calculated again from other starts, with twice the search. Of 63 main-group ones, 59 kept their ionisation energies and adiabatic affinity within 0.05 eV (about 0.5% of an ionisation energy), and in 1 a value changed by over 0.2 eV or only one search found the ion. Of 57 with a transition metal, 54 kept their ionisation energies and adiabatic affinity within 0.05 eV (about 0.5% of an ionisation energy), and in none a value changed by over 0.2 eV or only one search found the ion.", "check_in_a_second_code": "Psi4 1.11 repeated ωB97M-V's single points for 56 small molecules drawn at random, from its own first guess and with no search for the electronic state. Of 99 adiabatic ionisation energies and affinities, 88 agree within 0.02 eV (about 0.2% of an ionisation energy, or 1% of an affinity), and 9 differ by over 0.1 eV. In 8 of those Psi4's total energies are the higher, as they would be if it stopped in a higher state. The median difference is 0.3 meV. ", "doubts": ["Some of these results are doubtful; see the notes after them."], "ionisation": {"vertical_ionisation_energy": {"eV": {"ωB97M-V": 9.05, "PBE0-D3(BJ)": 8.86, "r²SCAN-D4": 8.72, "B2GP-PLYP-D3(BJ)": 9.09}, "agreement": "They agree on its sign, and span 0.37 eV (4% of ωB97M-V's).", "of_which_eV": {"spin–orbit": 0.0}}, "adiabatic_ionisation_energy": {"eV": {"ωB97M-V": 8.34, "PBE0-D3(BJ)": 8.2, "r²SCAN-D4": 8.12, "B2GP-PLYP-D3(BJ)": 8.39}, "agreement": "They agree on its sign, and span 0.27 eV (3% of ωB97M-V's).", "of_which_eV": {"zero-point": -0.04, "spin–orbit": 0.0}}, "the_ion's_relaxation_from_the_neutral's_structure_in_ωB97M-V_eV": -0.67, "the_orbital_that_is_emptied_in_ωB97M-V": {"percent_on": {"N 2p": 61, "C 2p": 10, "Zr 4d": 10, "H 1s": 9, "Cl 3p": 7}, "rms_radius_Å": 1.8, "without_that_electron_it_is_a": "doublet"}}, "attachment": {"vertical_electron_affinity": {"eV": {"ωB97M-V": 0.43, "PBE0-D3(BJ)": 0.4, "r²SCAN-D4": 0.35, "B2GP-PLYP-D3(BJ)": 0.25}, "agreement": "They agree on its sign, and span 0.18 eV (42% of ωB97M-V's).", "of_which_eV": {"spin–orbit": 0.0}}, "adiabatic_electron_affinity": {"eV": {"ωB97M-V": 1.12, "PBE0-D3(BJ)": 1.04, "r²SCAN-D4": 1.02, "B2GP-PLYP-D3(BJ)": 0.94}, "agreement": "They agree on its sign, and span 0.18 eV (16% of ωB97M-V's).", "of_which_eV": {"zero-point": 0.06, "spin–orbit": 0.0}}, "anion's_vertical_detachment_energy": {"eV": {"ωB97M-V": 1.64, "PBE0-D3(BJ)": 1.58, "r²SCAN-D4": 1.49, "B2GP-PLYP-D3(BJ)": 1.46}, "agreement": "They agree on its sign, and span 0.18 eV (11% of ωB97M-V's).", "of_which_eV": {"spin–orbit": 0.0}}, "the_ion's_relaxation_from_the_neutral's_structure_in_ωB97M-V_eV": -0.63, "the_extra_electron's_orbital_in_the_relaxed_anion_in_ωB97M-V": {"percent_on": {"Zr 4d": 74, "Cl 3p": 10, "Zr 5s": 8, "beyond the free atoms' filled and partly filled shells": 5}, "rms_radius_Å": 1.7, "without_that_electron_it_is_a": "singlet"}}, "breaking": {"a_threshold_is": "The least energy that an electron has to bring, for two parts at rest in their lowest forms. An ion can appear later than that, since no barrier or rate of breaking is calculated, and attachment happens only at the molecule's resonances, which aren't calculated either. A negative threshold means that the step gives out energy. To break a bond into neutrals or an ion pair, an electron usually has to excite the molecule first, which can take several eV more than the energy given. Only the breaks that are listed were calculated, and another, such as one within a ligand or the loss of H2 or HX, may need less.", "breaks": [{"parts": [{"species": "ZrCl2(NEt2)", "name": "dichloro(diethylamido)zirconium", "spins": {"ZrCl2(NEt2)": "doublet", "ZrCl2(NEt2)⁺": "singlet", "ZrCl2(NEt2)⁻": "singlet"}, "in_ωB97M-V_eV": {"adiabatic ionisation energy, to ZrCl2(NEt2)⁺ (rearranged)": 6.49, "adiabatic electron affinity": 0.83}, "notes": ["ZrCl2(NEt2)⁺ has 1 new Zr–C contact at a bonding distance (2.48 Å).", "In the search's def2-SVP, the lowest form with the neutral's bonds is a singlet 0.3 eV higher, which may not be a minimum."]}, {"species": "Cl", "name": "chlorine atom", "spins": {"Cl": "doublet", "Cl⁺": "triplet", "Cl⁻": "singlet"}, "in_ωB97M-V_eV": {"adiabatic ionisation energy": 12.99, "adiabatic electron affinity": 3.59}}], "thresholds": [{"bond dissociation energy at 0 K": "ZrCl3(NEt2) → ZrCl2(NEt2) + Cl", "eV": {"ωB97M-V": 5.03, "PBE0-D3(BJ)": 4.99, "r²SCAN-D4": 5.04, "B2GP-PLYP-D3(BJ)": 5.1}, "agreement": "They agree on its sign, and span 0.11 eV (2% of ωB97M-V's).", "of_which_eV": {"zero-point": -0.05, "spin–orbit": -0.04}}, {"dissociative ionisation": "e⁻ + ZrCl3(NEt2) → ZrCl2(NEt2)⁺ (rearranged) + Cl + 2 e⁻", "eV": {"ωB97M-V": 11.52, "PBE0-D3(BJ)": 11.43, "r²SCAN-D4": 11.49, "B2GP-PLYP-D3(BJ)": 11.51}, "agreement": "They agree on its sign, and span 0.09 eV (1% of ωB97M-V's).", "of_which_eV": {"zero-point": -0.04, "spin–orbit": -0.04}, "dissociation_energy_of_ZrCl3(NEt2)⁺_into_these_in_ωB97M-V_eV": 3.18}, {"dissociative ionisation": "e⁻ + ZrCl3(NEt2) → ZrCl2(NEt2) + Cl⁺ + 2 e⁻", "eV": {"ωB97M-V": 18.01, "PBE0-D3(BJ)": 17.96, "r²SCAN-D4": 18.07, "B2GP-PLYP-D3(BJ)": 17.99}, "agreement": "They agree on its sign, and span 0.11 eV (1% of ωB97M-V's).", "of_which_eV": {"zero-point": -0.05, "spin–orbit": -0.01}, "dissociation_energy_of_ZrCl3(NEt2)⁺_into_these_in_ωB97M-V_eV": 9.67}, {"dissociative attachment": "e⁻ + ZrCl3(NEt2) → ZrCl2(NEt2)⁻ + Cl", "eV": {"ωB97M-V": 4.2, "PBE0-D3(BJ)": 4.34, "r²SCAN-D4": 4.43, "B2GP-PLYP-D3(BJ)": 4.32}, "agreement": "They agree on its sign, and span 0.23 eV (5% of ωB97M-V's).", "of_which_eV": {"zero-point": -0.09, "spin–orbit": -0.04}, "dissociation_energy_of_ZrCl3(NEt2)⁻_into_these_in_ωB97M-V_eV": 5.32}, {"dissociative attachment": "e⁻ + ZrCl3(NEt2) → ZrCl2(NEt2) + Cl⁻", "eV": {"ωB97M-V": 1.44, "PBE0-D3(BJ)": 1.47, "r²SCAN-D4": 1.47, "B2GP-PLYP-D3(BJ)": 1.59}, "agreement": "They agree on its sign, and span 0.15 eV (10% of ωB97M-V's).", "of_which_eV": {"zero-point": -0.05, "spin–orbit": 0.0}, "dissociation_energy_of_ZrCl3(NEt2)⁻_into_these_in_ωB97M-V_eV": 2.56}, {"ion pair": "e⁻ + ZrCl3(NEt2) → ZrCl2(NEt2)⁺ (rearranged) + Cl⁻ + e⁻", "eV": {"ωB97M-V": 7.93, "PBE0-D3(BJ)": 7.91, "r²SCAN-D4": 7.92, "B2GP-PLYP-D3(BJ)": 8.0}, "agreement": "They agree on its sign, and span 0.09 eV (1% of ωB97M-V's).", "of_which_eV": {"zero-point": -0.04, "spin–orbit": 0.0}}]}, {"parts": [{"species": "ZrCl3", "name": "zirconium trichloride", "spins": {"ZrCl3": "doublet", "ZrCl3⁺": "singlet", "ZrCl3⁻": "singlet"}, "in_ωB97M-V_eV": {"adiabatic ionisation energy": 7.89, "adiabatic electron affinity": 1.42}}, {"species": "NEt2", "name": "diethylaminyl radical", "spins": {"NEt2": "doublet", "NEt2⁺": "singlet", "NEt2⁻": "singlet"}, "in_ωB97M-V_eV": {"adiabatic ionisation energy, to NEt2⁺ (rearranged)": 5.09, "adiabatic electron affinity": 0.66}, "notes": ["NEt2⁺ has 1 stretched or broken C–H bond (1.97 Å) and 1 new N–H contact at a bonding distance (1.02 Å).", "In the search's def2-SVP, the lowest form with the neutral's bonds is a triplet 3.6 eV higher, which may not be a minimum."]}], "thresholds": [{"bond dissociation energy at 0 K": "ZrCl3(NEt2) → ZrCl3 + NEt2", "eV": {"ωB97M-V": 3.84, "PBE0-D3(BJ)": 3.78, "r²SCAN-D4": 3.7, "B2GP-PLYP-D3(BJ)": 4.05}, "agreement": "They agree on its sign, and span 0.35 eV (9% of ωB97M-V's).", "of_which_eV": {"zero-point": -0.13, "spin–orbit": 0.0}}, {"dissociative ionisation": "e⁻ + ZrCl3(NEt2) → ZrCl3⁺ + NEt2 + 2 e⁻", "eV": {"ωB97M-V": 11.72, "PBE0-D3(BJ)": 11.59, "r²SCAN-D4": 11.47, "B2GP-PLYP-D3(BJ)": 11.88}, "agreement": "They agree on its sign, and span 0.41 eV (3% of ωB97M-V's).", "of_which_eV": {"zero-point": -0.12, "spin–orbit": 0.0}, "dissociation_energy_of_ZrCl3(NEt2)⁺_into_these_in_ωB97M-V_eV": 3.38}, {"dissociative ionisation": "e⁻ + ZrCl3(NEt2) → ZrCl3 + NEt2⁺ (rearranged) + 2 e⁻", "eV": {"ωB97M-V": 8.93, "PBE0-D3(BJ)": 8.95, "r²SCAN-D4": 8.96, "B2GP-PLYP-D3(BJ)": 9.11}, "agreement": "They agree on its sign, and span 0.18 eV (2% of ωB97M-V's).", "of_which_eV": {"zero-point": -0.01, "spin–orbit": 0.0}, "dissociation_energy_of_ZrCl3(NEt2)⁺_into_these_in_ωB97M-V_eV": 0.59}, {"dissociative attachment": "e⁻ + ZrCl3(NEt2) → ZrCl3⁻ + NEt2", "eV": {"ωB97M-V": 2.42, "PBE0-D3(BJ)": 2.49, "r²SCAN-D4": 2.41, "B2GP-PLYP-D3(BJ)": 2.75}, "agreement": "They agree on its sign, and span 0.34 eV (14% of ωB97M-V's).", "of_which_eV": {"zero-point": -0.16, "spin–orbit": 0.0}, "dissociation_energy_of_ZrCl3(NEt2)⁻_into_these_in_ωB97M-V_eV": 3.53}, {"dissociative attachment": "e⁻ + ZrCl3(NEt2) → ZrCl3 + NEt2⁻", "eV": {"ωB97M-V": 3.18, "PBE0-D3(BJ)": 3.2, "r²SCAN-D4": 3.1, "B2GP-PLYP-D3(BJ)": 3.38}, "agreement": "They agree on its sign, and span 0.28 eV (9% of ωB97M-V's).", "of_which_eV": {"zero-point": -0.22, "spin–orbit": 0.0}, "dissociation_energy_of_ZrCl3(NEt2)⁻_into_these_in_ωB97M-V_eV": 4.29}, {"ion pair": "e⁻ + ZrCl3(NEt2) → ZrCl3⁻ + NEt2⁺ (rearranged) + e⁻", "eV": {"ωB97M-V": 7.51, "PBE0-D3(BJ)": 7.66, "r²SCAN-D4": 7.67, "B2GP-PLYP-D3(BJ)": 7.81}, "agreement": "They agree on its sign, and span 0.30 eV (4% of ωB97M-V's).", "of_which_eV": {"zero-point": -0.03, "spin–orbit": 0.0}}]}], "notes": ["In ωB97M-V the lowest dissociative ionisation here is e⁻ + ZrCl3(NEt2) → ZrCl3 + NEt2⁺ (rearranged) + 2 e⁻, at 8.93 eV. It's the lowest in the other methods too.", "Of the thresholds given, the lowest whose ion keeps its own bonds is e⁻ + ZrCl3(NEt2) → ZrCl3⁺ + NEt2 + 2 e⁻, at 11.72 eV.", "In ωB97M-V the lowest dissociative attachment here is e⁻ + ZrCl3(NEt2) → ZrCl2(NEt2) + Cl⁻, at 1.44 eV. It's the lowest in the other methods too."]}, "structures": [{"species": "ZrCl3(NEt2)", "spin": "singlet", "in_ωB97X-D3(BJ)": {"parts": [{"part": "Zr", "count": 1, "Hirshfeld_charge_e": 0.61}, {"part": "Cl", "count": 2, "distances_Å": {"Zr–Cl": 2.355}, "Hirshfeld_charge_e": -0.22}, {"part": "Cl", "count": 1, "distances_Å": {"Zr–Cl": 2.339}, "Hirshfeld_charge_e": -0.19}, {"part": "NEt2", "count": 1, "distances_Å": {"Zr–N": 1.962}, "Hirshfeld_charge_e": 0.01}], "angles_degrees": {"Cl–Zr–Cl": [110, 112], "Cl–Zr–N": [106, 108]}, "zero_point_energy_eV": 3.908, "atoms_Å": "Zr 0.000 0.000 0.000; Cl -2.080 -0.153 -1.093; Cl 1.697 0.562 -1.533; Cl -0.082 1.475 1.814; C -0.348 -3.372 2.482; C 0.661 -2.302 2.075; N 0.431 -1.766 0.739; C 0.516 -2.686 -0.398; C 1.899 -3.298 -0.598; H -1.377 -2.988 2.400; H -0.267 -4.273 1.855; H -0.176 -3.679 3.525; H 1.688 -2.703 2.143; H 0.612 -1.457 2.780; H 0.246 -2.124 -1.320; H -0.261 -3.466 -0.318; H 2.176 -3.945 0.248; H 2.658 -2.507 -0.696; H 1.917 -3.914 -1.510"}}, {"species": "ZrCl3(NEt2)⁺", "spin": "doublet", "⟨S²⟩_in_ωB97M-V": 0.75, "starts_relaxed": {"by the learned potential": 28, "by DFT": 2}, "in_ωB97X-D3(BJ)": {"parts": [{"part": "Zr", "count": 1, "Hirshfeld_charge_e": 0.71, "Hirshfeld_spin": 0.04}, {"part": "Cl", "count": 3, "distances_Å": {"Zr–Cl": 2.287}, "Hirshfeld_charge_e": -0.09, "Hirshfeld_spin": 0.01}, {"part": "NEt2", "count": 1, "distances_Å": {"Zr–N": 2.214}, "Hirshfeld_charge_e": 0.56, "Hirshfeld_spin": 0.94}], "angles_degrees": {"Cl–Zr–Cl": [110, 115], "Cl–Zr–N": [102, 109]}, "zero_point_energy_eV": 3.87, "atoms_Å": "Zr 0.000 0.000 0.000; Cl 2.095 -0.914 -0.094; Cl 0.119 2.201 0.599; Cl -1.492 -1.109 1.334; C -0.637 -2.352 -2.138; C -1.157 -1.081 -2.790; N -0.816 0.115 -2.055; C -0.968 1.378 -2.752; C 0.415 1.852 -3.237; H -0.984 -3.231 -2.700; H -1.022 -2.476 -1.110; H 0.463 -2.382 -2.130; H -2.265 -1.086 -2.865; H -0.797 -0.965 -3.829; H -1.385 2.116 -2.049; H -1.659 1.255 -3.601; H 1.104 2.020 -2.395; H 0.290 2.807 -3.766; H 0.863 1.124 -3.929"}}, {"species": "ZrCl3(NEt2)⁻", "spin": "doublet", "⟨S²⟩_in_ωB97M-V": 0.75, "starts_relaxed": {"by the learned potential": 28, "by DFT": 3}, "in_ωB97X-D3(BJ)": {"parts": [{"part": "Zr", "count": 1, "Hirshfeld_charge_e": 0.36, "Hirshfeld_spin": 0.81}, {"part": "Cl", "count": 2, "distances_Å": {"Zr–Cl": 2.463}, "Hirshfeld_charge_e": -0.37, "Hirshfeld_spin": 0.04}, {"part": "Cl", "count": 1, "distances_Å": {"Zr–Cl": 2.449}, "Hirshfeld_charge_e": -0.36, "Hirshfeld_spin": 0.04}, {"part": "NEt2", "count": 1, "distances_Å": {"Zr–N": 2.037}, "Hirshfeld_charge_e": -0.28, "Hirshfeld_spin": 0.07}], "angles_degrees": {"Cl–Zr–Cl": [101, 133], "Cl–Zr–N": [99, 100, 126]}, "zero_point_energy_eV": 3.849, "atoms_Å": "Zr 0.000 0.000 0.000; Cl -2.100 -0.279 -1.256; Cl 2.329 0.433 -0.689; Cl -0.496 2.023 1.288; C -0.515 -1.663 3.068; C -0.031 -2.602 1.968; N 0.194 -1.888 0.739; C 0.515 -2.704 -0.415; C 1.896 -3.363 -0.372; H 0.223 -0.867 3.253; H -1.458 -1.173 2.776; H -0.683 -2.211 4.011; H -0.786 -3.405 1.812; H 0.890 -3.116 2.316; H 0.481 -2.055 -1.323; H -0.274 -3.466 -0.594; H 1.969 -4.079 0.463; H 2.670 -2.591 -0.240; H 2.102 -3.913 -1.306"}}], "notes_on_the_results": {"doubts": ["The methods disagree on the spin of ZrCl3⁻: the triplet is lower in PBE0-D3(BJ), by up to 0.02 eV. The relaxed ZrCl3⁻ is taken as the singlet in every method.", "In the reference determinant of B2GP-PLYP-D3(BJ), ZrCl3⁻ is a mixture of spins (⟨S²⟩ is 0.62, against 0.00 for a pure singlet), which makes B2GP-PLYP-D3(BJ) less sure."]}, "run_times": ["ωB97X-D3(BJ) relaxations of a neutral species, with its vibrations, and its single points in four functionals and with spin–orbit coupling, and its ions at that structure, its Hartree–Fock orbitals and its dipole in small fields, in PySCF (19 atoms): 1,375 s on 16 vCPUs (AMD EPYC).", "search over the ions' shapes, conformers and spins, with the learned potential OrbMol-v2, 4 runs (4 to 19 atoms): 20 to 168 s each on 4 vCPUs (AMD EPYC).", "ωB97X-D3(BJ) relaxations of a cation, with its vibrations, and its single points in four functionals and with spin–orbit coupling, in PySCF (19 atoms): 1,212 s on 16 vCPUs (AMD EPYC).", "ωB97X-D3(BJ) relaxations of an anion, with its vibrations, and its single points in four functionals and with spin–orbit coupling, in PySCF (19 atoms): 1,844 s on 16 vCPUs (AMD EPYC).", "ωB97X-D3(BJ) relaxations of a neutral species, with its vibrations, and its single points in four functionals and with spin–orbit coupling, and its ions at that structure, its Hartree–Fock orbitals and its dipole in small fields, in PySCF (18 atoms): 2,045 s on 8 vCPUs (AMD EPYC).", "ωB97X-D3(BJ) relaxations of a cation, with its vibrations, and its single points in four functionals and with spin–orbit coupling, in PySCF (18 atoms): 1,248 s on 8 vCPUs (Intel Xeon).", "ωB97X-D3(BJ) relaxations of an anion, with its vibrations, and its single points in four functionals and with spin–orbit coupling, in PySCF (18 atoms): 4,119 s on 8 vCPUs (AMD EPYC).", "ωB97X-D3(BJ) relaxations of a neutral species, with its vibrations, and its single points in four functionals and with spin–orbit coupling, and its ions at that structure, its Hartree–Fock orbitals and its dipole in small fields, in PySCF, 3 runs (1 to 15 atoms): 20 to 705 s each on 4 vCPUs (AMD EPYC).", "ωB97X-D3(BJ) relaxations of a cation, with its vibrations, and its single points in four functionals and with spin–orbit coupling, in PySCF, 3 runs (1 to 15 atoms): 14 to 371 s each on 4 vCPUs (AMD EPYC).", "ωB97X-D3(BJ) relaxations of an anion, with its vibrations, and its single points in four functionals and with spin–orbit coupling, in PySCF, 3 runs (1 to 15 atoms): 13 to 1,141 s each on 4 vCPUs (AMD EPYC)."]}